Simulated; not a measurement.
{"formula": "Ca5Sn2As6", "space_group": "Pbam", "property": "point defect", "of": {"defect": "C on As's site", "site": ["As", "4g", 0.1259, 0.7982, 0]}, "method": {"name": "r²SCAN+rVV10 supercell at one k-point, searched from several starting structures in PBEsol, corrected for its size, and set against HSE06's band edges", "program": "VASP 6.6.1, with our DFT code for the band edges and the permittivity, and pydefect 0.10.1 for the correction", "known_error": "Twenty-four acceptors' levels were 0.26 eV from measured ones on average, and mostly too deep; formation energies were 0.5 eV off for Schottky and Frenkel pairs, nearly all in halides, and a like calculation of neutral oxygen vacancies was 0.8 eV off."}, "notes": ["Only the nearest neighbours are listed, so longer bonds may be left out."], "caution": "Some of these results are doubtful; see the notes after them.", "structure": {"cell": {"a": 11.806, "b": 13.577, "c": 4.124}, "sites": [["Ca", "2a", 0, 0, 0], ["Ca", "4g", 0.1234, 0.2396, 0], ["Ca", "4g", 0.128, 0.5656, 0], ["Sn", "4h", 0.2141, 0.8927, 0.5], ["As", "4g", 0.1259, 0.7982, 0], ["As", "4h", 0.0674, 0.3877, 0.5], ["As", "4h", 0.1693, 0.0808, 0.5]], "relaxed_in": "r²SCAN+rVV10", "starting_structure": "a calculated one from the Materials Project"}, "values": {"host_band_gap_eV": 0.8, "stable_charges": [0, -1], "transition_levels": [{"charges": "0/-1", "above_valence_band_eV": 0.01, "below_conduction_band_eV": 0.79, "kind": "shallow acceptor"}], "formation_energy_with_fermi_level_at_valence_band_top_eV": {"0": 3.1, "-1": 3.11}, "formation_energy_with_fermi_level_in_mid_gap_eV": 2.71, "growth_for_these_energies": {"favours_the_defect": "most", "chemical_potentials_from_elements_at_0_K_eV": {"C": 0.0, "As": -0.66}, "in_equilibrium_with": ["elemental C", "solid Ca₅As₄ (structure by analogy)", "solid CaSnAs from Alexandria"]}}, "ground_state": {"method": "r²SCAN+rVV10", "program": "our DFT code", "energy_above_hull_meV_per_atom": 0, "magnetic_order": "none"}, "notes_on_the_results": {"notes": ["Charges from +1 to −1 were calculated, in a supercell of 78 atoms whose images lie 11.8 Å apart. There, at one mean-value k-point, away from Γ, VASP relaxed twelve defect structures with PBEsol, and then, with r²SCAN+rVV10, the best at each charge that the defect held. A relaxation stops, often at its first step in the second functional, once it is predicted to gain under 4 meV more in the first or 8 meV in the second, and that gain is counted. One that runs out of steps may have up to 50 meV left. The size correction (after Kumagai and Oba) uses a static permittivity of 18 to 21 by axis. Of three sites it is on the one that is lowest at a charge of −1, by 0.81 and 0.88 eV in PBEsol. Its other charges were started only there, and on another site its levels may differ.", "Aligned by the mean electrostatic potential, HSE06's valence-band top lies 0.14 eV below r²SCAN+rVV10's, and its conduction-band bottom 0.13 eV above r²SCAN+rVV10's, whose gap is 0.53 eV with the supercell's settings. These values leave out spin–orbit coupling, which hardly changes the ground state's gap. Unless it is said below, a deep level stays put while those edges move, so its depth changes by that edge's shift.", "The level (0/−1) is shallow: no deeper state of its hole was found by a search that began in PBEsol, and a hydrogen-like model with a calculated band mass of 0.36 free-electron masses binds it by roughly 0.013 eV.", "At a charge of −1, it has 2 Sn at 2.20 Å and 4 Ca at 2.62 to 3.06 Å, where As had 2 Sn at 2.64 Å and 4 Ca at 2.99 to 3.16 Å.", "With the Fermi level at the valence-band top, the formation energy is 4.70 eV at a charge of +1. By these runs that charge is never stable, and in a larger cell the defect may not keep it.", "The remaining notes are on the crystal's structure and ground state.", "At its size, the gap in r²SCAN+rVV10 is typically 20 to 40% too narrow, by our tests, and can be under half the real one."]}, "run_times": {"this_property": ["Our DFT code, r²SCAN single point (26 atoms, 20 k-points): 49 s on 4 vCPUs (AMD EPYC).", "Our DFT code, r²SCAN single point (26 atoms, 72 k-points): 22 s on 16 vCPUs (AMD EPYC).", "Our DFT code, r²SCAN single point with band energies, 2 runs (26 atoms, 40 k-points): 20 s (bands at 21 k-points) and 45 s (bands at 75 k-points) on 16 vCPUs (AMD EPYC).", "Our DFT code, HSE06 single point with band energies (26 atoms, 24 k-points, bands at 7 k-points): 7.2 min on 32 vCPUs (AMD EPYC).", "Our DFT code, r²SCAN single point with band energies (26 atoms, 32 k-points, bands at 4 k-points): 47 s on 4 vCPUs (AMD EPYC).", "Our DFT code, r²SCAN DFPT Γ-point phonons, permittivity and Born charges with their ground state (26 atoms, 72 k-points, further k-points of its own for the field's response): 9.7 min on 16 vCPUs (AMD EPYC).", "pydefect, finite-size charge corrections, 11 runs: 2 to 3 s each on 4 vCPUs (AMD EPYC), summing to 24 s.", "Its runs, timed or not, include those on the perfect crystal, and any on an element, but not those behind its hull of competing phases."]}}